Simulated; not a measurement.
{"formula": "BaMgGaGe2", "space_group": "I-4m2", "property": "optical response and colour of a metal", "method": {"name": "r²SCAN", "program": "dft", "known_error": "In our tests on 21 metals, its reflectance near 633 nm missed the measured one by 4 percentage points in the median, but by 19 to 28 in copper, TiN and AuAl₂, and in an earlier test by 38 in VN."}, "notes": ["The spectrum is that of independent particles, without local fields or spin–orbit coupling. The free electrons' damping isn't calculated, but taken as 0.1 eV. The transitions between bands are smeared by 0.1 eV, and their lifetimes, which would smooth peaks and dips, are left out.", "A reflectance is a flat surface's at normal incidence, and the colour is that of its mirror reflection in daylight. They and ε are means over polarisations. The film is free-standing and has that mean ε, and the sunlight is AM1.5G. The sphere is far smaller than the wavelength, and a value for a range is a mean over photon energy.", "The lowest plasmon is taken as the first energy at which ε₁ rises through zero with an ε₂ under 2, or under 5 if that zero is sharp. The strongest peak of energy loss can lie far higher. Over 8 eV ε₁ often grazes zero, so the plasmon can be many eV wide, and another zero could have counted. Its energy hasn't been tested against measurement."], "values": {"unscreened_plasma_energy_of_free_electrons_eV": 3.98, "least_unscreened_plasma_energy_over_polarisations_eV": 3.02, "polarisation_of_plasmon_and_onset": "along c", "lowest_plasmon_eV": 12.12, "interband_onset_eV": null, "reflectance_percent": {"450 nm": 59, "550 nm": 53, "633 nm": 46, "650 nm": 45}, "permittivity_at_633_nm": {"ε1": 13, "ε2": 18}, "interband_ε2": {"0.5 eV": 32, "0.75 eV": 16, "1 eV": 13, "1.25 eV": 15, "1.5 eV": 14, "2 eV": 19, "3 eV": 16, "5 eV": 6.7}, "colour_CIELAB": {"L*": 77, "a*": -3, "b*": -6, "C*": 6}, "sunlight_absorbed_by_an_opaque_piece_percent": 49, "daylight_through_a_10_nm_film_percent": 19, "width_of_hyperbolic_range_eV": 0.0, "absorption_of_a_small_sphere_in_water_um2_per_um3": {"400 to 700 nm": 10, "700 to 1350 nm": 6.4}, "mean_interband_ε2_from_800_to_2500_nm": 17}, "structure": {"cell": {"a": 4.444, "c": 12.111}, "sites": [["Ba", "2a", 0, 0, 0], ["Mg", "2c", 0, 0.5, 0.25], ["Ga", "2d", 0, 0.5, 0.75], ["Ge", "4e", 0, 0, 0.3797]], "relaxed_in": "r²SCAN", "starting_structure": "a calculated one from the Alexandria database"}, "ground_state": {"method": "r²SCAN", "program": "dft", "energy_above_hull_meV_per_atom": 50, "magnetic_order": "none"}, "notes_on_the_results": {"notes": ["The free electrons' plasma energy is 3.98 eV (3.0 across c and 5.4 along c). The plasmon is given for light polarised along c, where the crystal conducts best. That polarisation's ε₁ first rises through zero at 1.17 eV, but with an ε₂ of 19 that is too damped to count as a plasmon. The lowest zero that is sharp, or has little loss, is the plasmon at 12.12 eV.", "Up to 8 eV, the mean ε₂ of the transitions between bands has a local peak of 25 at 2.4 eV. For light polarised along c, the ε₂ of the transitions between bands is already over 1 at 0.3 eV, the lowest energy that is looked at, so no onset is given. A clear window, in which it stays under 1 just above the plasmon, is looked for only where the plasmon lies under 5 eV.", "At 633 nm, by axis, ε is 14 + 13i across c and 12 + 28i along c. Depending on the polarisation, it reflects 42% across c and 55% along c, a contrast of 13 points.", "Between 0.5 and 5 eV, a small sphere of it in water absorbs with its most prominent peak at 1.52 eV, where its cross-section for each volume is 7.1 μm² per μm³ and ε is 7.5 + 13i. By 5 eV that cross-section has risen further, to 72. The sphere's plasmon needs ε₁ near −3.5 and a small ε₂.", "From 2.97 eV to 3.74 eV, ε₁ is negative for one polarisation and positive for another, and that is the widest of several such stretches. But to count as hyperbolic it has to be larger in size than ε₂ in both, and no such range is 0.05 eV wide. Within that stretch it comes nearest at 3.60 eV, where ε is 0.65 + 16i across c and −4.3 + 8.5i along c."]}, "run_times": {"this_property": ["r²SCAN single point with independent-particle optics (5 atoms, 512 k-points, 70 bands, k·p interpolation between the k-points): 47 s on 4 vCPUs (AMD EPYC)."]}}